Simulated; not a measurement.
{"formula": "Sr4Rh", "space_group": "Fdd2", "property": "relaxed structure and formation energy", "method": {"name": "r²SCAN", "program": "dft", "known_error": "On alloys and other crystals with few anions or none in our tests, it missed measured formation enthalpies by 0.05 eV per atom and volumes by 1.5% on average. Its competing phases and elements may have used any of our builds. Put on one zero, their energies agreed within 0.13 meV per atom in nine of ten, but about one magnetic run in fifty ended in another state."}, "notes": ["A learned potential took the relaxation's first steps, and DFT finished it. No distortion of lower symmetry was looked for, except any that an order of spins or orbitals brings, so the crystal may be unstable against one.", "The hull is built from a list of measured and predicted phases of these elements, in the same method. Most of those were relaxed by a learned potential and then loosely by DFT, which in a few left the potential's cell as it was.", "In our tests the cohesive energies of 22 transition metals missed by 0.4 eV per atom on average, and a compound carries its elements' errors in proportion.", "The states at the Fermi level are averaged over about 0.1 eV.", "A label such as Sr1 counts that element's sites, in the structure's order.", "The formation energy is relative to fcc Sr (ferromagnetic in r²SCAN, unlike the real metal; the moments lower that metal by about 8 meV per Sr atom) and fcc Rh."], "values": {"formation_energy_eV_per_atom": -0.167, "energy_above_hull_meV_per_atom": 1, "cohesive_energy_eV_per_atom": 2.69, "band_gap_eV": 0.0, "states_at_fermi_level_per_eV_per_atom": 0.62, "unenhanced_sommerfeld_coefficient_mJ_per_K2_per_mol_of_atoms": 1.45, "density_g_per_cm3": 3.38, "volume_Å3_per_atom": 44.55, "magnetic_order": "none", "dimensions_of_bonding": 3, "is_polar": true, "nearest_neighbours_Å": {"Sr–Rh": 2.87}, "neighbours": {"Sr1": "1 Rh at 2.87 Å", "Sr2": "2 Rh at 3.00 and 3.01 Å (134° apart)", "Rh": "6 Sr (2 at 2.87, 2 at 3.00 and 2 at 3.01 Å) [octahedron]"}, "lowest_mixture_of_other_formulas": [{"formula": "Sr6Rh", "space_group": "Pnma", "share_of_atoms": 0.6, "formation_energy_eV_per_atom": -0.149, "structure_is_from": "Alexandria"}, {"formula": "Sr5Rh2", "space_group": "C2/c", "share_of_atoms": 0.4, "formation_energy_eV_per_atom": -0.195, "structure_is_from": "Alexandria"}], "energy_above_that_mixture_meV_per_atom": 1}, "structure": {"cell": {"a": 14.1, "b": 14.665, "c": 8.618}, "sites": [["Sr", "16b", 0.1177, 0.0827, 0], ["Sr", "16b", 0.1178, 0.0895, 0.4806], ["Rh", "8a", 0, 0, 0.2329]], "relaxed_in": "r²SCAN", "before_relaxation": {"source": "a calculated one from the Open Quantum Materials Database", "space_group": "Fdd2", "cell": {"a": 13.977, "b": 14.604, "c": 8.556}, "sites": [["Sr", "16b", 0.1203, 0.0816, 0], ["Sr", "16b", 0.1199, 0.0873, 0.4845], ["Rh", "8a", 0, 0, 0.2356]]}}, "notes_on_the_results": {"notes": ["Another structure of this formula, one from OQMD in space group Cmce, lies 2 meV per atom below the crystal, which counts as a tie, and has nearly the same volume.", "No moments survive from a start with parallel spins."]}, "run_times": {"relaxation_and_ground_state": ["The learned potential PET-MAD, first guess at the structure, which DFT may not use (10 atoms): 10 s on 4 vCPUs (AMD EPYC).", "r²SCAN single point, 3 runs (10 atoms): from 18 s (72 k-points, light settings) to 90 s (72 k-points, spin-polarised, light settings) on 4 vCPUs (AMD EPYC), summing to 2.6 min.", "r²SCAN relaxation, 2 runs (10 atoms): 18 s (6×6×6 k-mesh, 2 steps) and 19 s (105 k-points, 5 steps) on 16 vCPUs (AMD EPYC).", "r²SCAN single point with band energies (10 atoms, 96 k-points, bands at 95 k-points): 30 s on 16 vCPUs (AMD EPYC).", "Together these used 29 vCPU-minutes."]}}